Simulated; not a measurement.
{"formula": "Sc2O2Se", "space_group": "P6_3/mmc", "property": "phonon spectrum", "method": {"name": "harmonic phonons by finite displacements in r²SCAN", "program": "The DFT code for the forces and phonopy 4.13 for the interpolation, with our own scripts for the force constants and sums", "known_error": "In our tests of r²SCAN on insulators without moments, the highest optical frequency at Γ, without any longitudinal shift, was typically 1.3% from the measured one (91 crystals) and the entropy at 298 K 1.2% (62), with nine in ten within about 6 and 4%, but one soft polar mode was 30% too low."}, "notes": ["The force constants are from frozen waves at 4 distinct wavevectors, on a superlattice that is at least 7 Å across.", "The LO–TO splitting is from Born charges and ε∞ found by perturbation theory with r²SCAN.", "On a superlattice under 10 Å across the displacements may be off by 5% or more, since it has few of the long waves on which they rest.", "The sums over the modes are given whether or not the crystal survives to each temperature, and leave out anharmonicity and thermal expansion.", "An instability between the calculated wavevectors could be missed, as could a weak one to a uniform strain.", "The Debye temperature is that of a Debye spectrum with the same mean frequency, and can lie far from the usual one, which rests on the sound waves.", "The dispersion's lines are in the reciprocal axes of the conventional cell, and run from Γ up to the wave that doubles the primitive cell. A point with * is interpolated, which is least sure for the lowest branches, and can make a real mode imaginary. At ζ = 0 the longitudinal modes have their shift for that direction. On a superlattice under 10 Å across, a low mode with * can be off by half or more, as one was in our test of HfVGe.", "The remaining notes are on the crystal's structure and ground state.", "The gap in r²SCAN is typically 20 to 30% too narrow, by our tests."], "structure": {"cell": {"a": 3.581, "c": 12.879}, "sites": [["Sc", "4f", "1/3", "2/3", 0.1022], ["O", "4f", "1/3", "2/3", 0.5633], ["Se", "2b", 0, 0, 0.25]], "relaxed_in": "r²SCAN", "starting_structure": "a calculated one, made by putting other elements into a structure from the Materials Project or the Crystallography Open Database and relaxing it with the learned potential PET-OMat"}, "values": {"has_imaginary_modes": false, "highest_frequency_cm-1": 629, "optical_frequencies_at_gamma_cm-1": [99, 99, 110, 110, 168, 172, 172, 186, 191, 191, 210, 211, 211, 350, 357, 391, 391, 392, 392, 438, 453, 453, 454, 454, 510, 512, 629], "frequencies_at_zone_boundary_cm-1": {"A": [54, 54, 54, 54, 93, 93, 147, 147, 147, 147, 205, 205, 205, 205, 240, 240, 354, 354, 392, 392, 392, 392, 454, 454, 454, 454, 511, 511, 627, 627], "M": [142, 146, 157, 157, 163, 167, 167, 178, 183, 222, 229, 229, 233, 241, 313, 315, 322, 334, 339, 357, 381, 391, 392, 404, 468, 470, 523, 531, 555, 563], "L": [144, 144, 154, 154, 165, 165, 170, 170, 212, 212, 229, 229, 231, 231, 310, 310, 336, 336, 346, 346, 380, 380, 403, 403, 469, 469, 526, 526, 559, 559]}, "dispersion_cm-1": {"(ζ, 0, 0)": {"ζ = 0": [0, 0, 0, 99, 99, 110, 110, 168, 172, 186, 186, 191, 191, 210, 211, 211, 350, 357, 391, 392, 392, 438, 453, 453, 454, 454, 510, 512, 561, 629], "ζ = 1/4*": [92, 100, 127, 131, 135, 144, 157, 170, 189, 201, 211, 213, 220, 223, 281, 288, 294, 335, 364, 366, 377, 396, 413, 451, 461, 462, 509, 551, 557, 580], "ζ = 1/2": [142, 146, 157, 157, 163, 167, 167, 178, 183, 222, 229, 229, 233, 241, 313, 315, 322, 334, 339, 357, 381, 391, 392, 404, 468, 470, 523, 531, 555, 563]}, "(ζ, ζ, 0)": {"ζ = 0": [0, 0, 0, 99, 99, 110, 110, 168, 172, 186, 186, 191, 191, 210, 211, 211, 350, 357, 391, 392, 392, 438, 453, 453, 454, 454, 510, 512, 561, 629], "ζ = 1/3*": [140, 157, 157, 162, 173, 173, 194, 194, 226, 226, 236, 274, 290, 299, 299, 305, 314, 314, 357, 357, 358, 358, 362, 385, 510, 517, 517, 519, 520, 520], "ζ = 1/2": [142, 146, 157, 157, 163, 167, 167, 178, 183, 222, 229, 229, 233, 241, 313, 315, 322, 334, 339, 357, 381, 391, 392, 404, 468, 470, 523, 531, 555, 563]}, "(0, 0, ζ)": {"ζ = 0": [0, 0, 0, 99, 99, 110, 110, 168, 172, 172, 186, 191, 191, 211, 211, 266, 350, 357, 391, 391, 392, 392, 453, 453, 454, 454, 510, 512, 626, 629], "ζ = 1/4*": [27, 27, 47, 79, 79, 127, 127, 136, 163, 163, 197, 197, 209, 209, 213, 259, 351, 356, 391, 391, 392, 392, 453, 453, 454, 454, 510, 512, 626, 628], "ζ = 1/2": [54, 54, 54, 54, 93, 93, 147, 147, 147, 147, 205, 205, 205, 205, 240, 240, 354, 354, 392, 392, 392, 392, 454, 454, 454, 454, 511, 511, 627, 627]}}, "density_of_states": {"bin_width_cm-1": 40, "percent_of_modes": [0, 1, 3, 13, 12, 13, 4, 8, 8, 11, 4, 6, 3, 8, 3, 0]}, "mean_frequency_cm-1": 305, "mean_frequency_by_element_cm-1": {"Sc": 260, "O": 421, "Se": 163}, "debye_temperature_of_the_mean_frequency_K": 585, "widest_gap_cm-1": 0, "zero_point_energy_meV_per_atom": 56.7, "vibrational_free_energy_meV_per_atom": {"50 K": 57, "100 K": 55, "200 K": 46, "298 K": 29, "600 K": -62, "1000 K": -240}, "vibrational_entropy_J_per_K_mol_atoms": {"50 K": 0.8, "100 K": 4.3, "200 K": 13.2, "298 K": 20.7, "600 K": 36.3, "1000 K": 48.6}, "isochoric_heat_capacity_J_per_K_mol_atoms": {"50 K": 2.4, "100 K": 8.5, "200 K": 16.8, "298 K": 20.5, "600 K": 23.7, "1000 K": 24.5}, "isochoric_specific_heat_at_298_K_J_per_g_K": 0.51, "mean_on_site_force_constant_N_per_m": {"Sc": 202, "O": 179, "Se": 135}, "rms_displacement_along_one_axis_at_298_K_Å": {"Sc": 0.066, "O": 0.073, "Se": 0.068}, "rms_displacement_along_one_axis_at_0_K_Å": {"Sc": 0.041, "O": 0.054, "Se": 0.038}, "rms_displacement_by_axis_at_298_K_Å": {"Sc": {"c": 0.067, "perpendicular to c": 0.066}, "O": {"c": 0.071, "perpendicular to c": 0.074}, "Se": {"c": 0.068, "perpendicular to c": 0.069}}}, "ground_state": {"method": "r²SCAN", "program": "dft", "energy_above_hull_meV_per_atom": 0, "magnetic_order": "none"}, "notes_on_the_results": {"notes": ["The optical frequencies at Γ are without the shift of the longitudinal modes, which takes none above the highest.", "The zone's boundary is listed only where a wave doubles the cell. The softest mode there has 47% of its kinetic energy on Sc, 37% on Se and 16% on O, and moves the atoms mostly perpendicular to c.", "The spectrum has no gap wider than 6 cm⁻¹."]}, "run_times": {"this_property": ["r²SCAN single point (10 atoms, 400 k-points): 16 s on 4 vCPUs (AMD EPYC).", "r²SCAN single point, 20 runs: from 15 s (10 atoms, 400 k-points) to 37 s (20 atoms, 200 k-points) on 16 vCPUs (AMD EPYC), summing to 9.5 min.", "r²SCAN DFPT permittivity and Born charges with their ground state (10 atoms, 192 k-points, further k-points of its own for the field's response): 13 s on 16 vCPUs (AMD EPYC).", "phonopy, phonon spectrum and thermal properties from given force constants (10 atoms): 2 s on 4 vCPUs (AMD EPYC).", "phonopy, phonon density of states from given force constants (10 atoms): 2 s on 4 vCPUs (AMD EPYC).", "phonopy, phonon dispersion from given force constants (10 atoms): 1 s on 4 vCPUs (AMD EPYC).", "Together these used 2.6 vCPU-hours."]}}